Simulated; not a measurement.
{"title": "The residual resistivity of Al3Sc (L12) with Ge on sites of Al, 12.0 for each 100 of all its sites, which is 16% of its Al sites", "composition, at.%": {"Sc": 25.0, "Al": 63.0, "Ge": 12.0}, "the perfect crystal": "Al3Sc (L12), Pm-3m (221)", "series": ["The residual resistivity of Al3Sc (L12) with Ge on sites of Al", "The residual resistivity of Al3Sc (L12) with defects, about 12 for each 100 of all the crystal's sites", "The residual resistivity of aluminides with Ge on sites of Al, about 12 for each 100 of all the crystal's sites"], "method": "The Kubo–Greenwood formula, summed by our own script on the levels and velocities of plane-wave PAW DFT in VASP 6.6.1, in r²SCAN, PBEsol and LDA, all on structures that PBEsol relaxed at 400 eV on 2×2×2 k-points. Each method has one self-consistent run on each cell, on 8 other inequivalent k-points, at 400 eV, with a Gaussian smearing of 0.1 eV and the PBE PAW datasets Al, Sc_sv and Ge. The runs have no spin, and no moments were tried. A periodic cell conducts perfectly by itself, so each one's conductivity, as a mean over directions, was summed with an added scattering rate η of 0.1 to 0.5 eV (a Lorentzian's half width), and fitted to 1/(ρ + aη) + cη. The result is the cells' mean ρ, and the extrapolation is our own. The atoms are at rest, so it leaves out phonons, as well as grain boundaries, surfaces, spin–orbit coupling and localisation beyond the cell.", "structures found by": "Three supercells of different shapes each had 52 Sc and 156 Al sites. In each, 25 random Al atoms were replaced by Ge. Each cell was shaken and relaxed on the learned potential PET-MAD, and PBEsol then relaxed its atoms and its cell. The disorder is frozen in, and wasn't annealed. We didn't calculate whether the crystal would hold so much, or would hold it in this form, so a real film may instead have other defects, clusters or a second phase.", "our tests": "We compared about 680 of our results with about 3 defects for each 100 sites, in PBEsol, with the dilute limit by another method and program, which they needn't match exactly. In hosts with ample carriers, about 530 defects with no spin gave a median of 0.99 times that limit, with four fifths between 0.78 and 1.22 times, and all between 0.3 and 2.5. Another 70 weak scatterers, whose limit is under 5 µΩ·cm, gave 0.8 to 2.3 times, and 34 that were run with spin 0.2 to 1.9. In semimetals and other hosts with few carriers, 46 gave 0.1 to 3.3 times. That leaves out the cases that we call unresolved and ten whose guests lay in another place, and no larger amount was compared. The functionals share these errors, so their spread is no bound on them.", "lab check": "This method narrowly passed its lab check on crystals. r²SCAN (or PBEsol, for three with moments) was off by a factor of 1.32 on average, where our limit for passing is 1.35, against the measured residual resistivities of 21 crystals with 2 to 26% of vacancies or solutes. It gave 0.6 to 1.3 times the measured value, but 3.5 times for one nitride whose perfect crystal is unstable. It put in the right order all ten pairs that differ only in amount, and whose measured values differ by over 20%. None had interstitials or exchanged atoms, and none was of NiAl, TiN, Ru, Mo, Rh or Ir.", "results": {"r²SCAN": {"the residual resistivity, in µΩ·cm": 24.3, "the same from each cell alone, µΩ·cm": [23.5, 26.3, 23.3], "the same from η of 0.2 to 0.6 eV, µΩ·cm": 26.8, "the same for the perfect crystal, which should give zero, µΩ·cm": 0.2, "states at the Fermi level, per eV and atom": 0.34, "the perfect crystal's states there": 0.29}, "PBEsol": {"the residual resistivity, in µΩ·cm": 24.2, "the same from each cell alone, µΩ·cm": [23.0, 26.2, 23.3], "the same from η of 0.2 to 0.6 eV, µΩ·cm": 26.8, "the same for the perfect crystal, which should give zero, µΩ·cm": 0.3, "states at the Fermi level, per eV and atom": 0.37, "the perfect crystal's states there": 0.31}, "LDA": {"the residual resistivity, in µΩ·cm": 24.5, "the same from each cell alone, µΩ·cm": [23.2, 26.8, 23.6], "the same from η of 0.2 to 0.6 eV, µΩ·cm": 27.1, "the same for the perfect crystal, which should give zero, µΩ·cm": 0.3, "states at the Fermi level, per eV and atom": 0.37, "the perfect crystal's states there": 0.31}}, "the methods' range, as % of their mean": 1, "the resistivity over the number of defects for each 100 of all the sites, µΩ·cm": {"r²SCAN": 2.0, "PBEsol": 2.0, "LDA": 2.0}, "each element's rough share of the states at the Fermi level within the atoms' spheres, in r²SCAN, %": {"Sc": 57, "Al": 29, "Ge": 14}, "the relaxed cells, in PBEsol": {"density, g/cm³": 3.62, "the perfect crystal's density, g/cm³": 3.09, "swelling over the perfect crystal with as many sites, % by volume (unsure by 0.5 points or more)": 0.0, "the largest principal strain of any cell against the perfect crystal, at equal volumes, % (unsure by up to 2 points)": 0.3, "rms move of the atoms from their sites, Å": 0.06, "shortest and typical distance from an atom of the first element to the nearest of the second, Å": {"Ge–Ge": [2.83, 3.02], "Ge–Sc": [2.72, 2.81], "Ge–Al": [2.78, 2.85], "Sc–Sc": [3.79, 3.99], "Sc–Al": [2.82, 2.86], "Al–Al": [2.8, 2.84]}}, "the first cell": {"vectors, Å": [[0.008, 8.148, -12.268], [0.003, 12.211, 8.171], [16.269, 0.008, -0.006]], "atoms, Å": [["Al", 0.02, 10.17, -10.26], ["Al", 2.05, 8.16, -10.26], ["Al", 2.04, 2.07, 0.0], ["Al", 16.24, 6.13, -2.08], ["Al", 2.01, 4.06, -2.08], ["Al", 2.01, 6.16, -4.09], ["Al", 0.01, 6.04, 2.07], ["Al", 2.03, 4.04, 2.08], ["Al", 16.26, 10.2, -6.13], ["Al", 2.01, 8.14, -6.14], ["Al", 2.01, 10.18, -8.19], ["Al", 2.03, 8.14, -2.05], ["Al", 0.02, 10.24, 2.01], ["Al", 2.07, 10.2, 0.0], ["Al", 0.03, 10.14, 6.14], ["Al", 2.03, 16.27, -6.14], ["Al", 2.04, 10.18, 4.09], ["Al", 0.01, 14.25, -6.13], ["Al", 2.01, 12.24, -6.15], ["Al", 2.02, 14.22, -8.16], ["Al", 2.12, 12.23, -2.04], ["Al", 2.08, 14.23, -4.12], ["Al", 16.27, 14.23, 2.03], ["Al", 2.05, 12.21, 2.04], ["Al", 2.07, 14.22, 0.01], ["Al", 16.26, 2.08, -2.06], ["Al", 2.05, 14.25, 4.07], ["Al", 16.27, 18.34, -2.05], ["Al", 2.07, 16.28, -2.08], ["Al", 2.05, 18.28, -4.07], ["Al", 16.23, 6.16, -6.1], ["Al", 4.08, 10.18, -10.23], ["Al", 6.11, 8.14, -10.22], ["Al", 6.09, 2.04, 0.01], ["Al", 6.13, 4.07, -2.05], ["Al", 6.14, 6.12, -4.1], ["Al", 4.07, 6.07, 2.07], ["Al", 6.1, 4.05, 2.03], ["Al", 6.13, 6.11, 0.01], ["Al", 6.15, 8.14, -6.15], ["Al", 6.15, 10.16, -8.21], ["Al", 4.09, 10.13, -2.02], ["Al", 6.13, 8.16, -2.06], ["Al", 6.15, 10.16, -4.1], ["Al", 4.09, 10.21, 2.04], ["Al", 6.09, 8.14, 2.04], ["Al", 6.09, 10.13, 0.02], ["Al", 4.08, 10.14, 6.12], ["Al", 6.08, 16.3, -6.18], ["Al", 6.1, 10.18, 4.07], ["Al", 4.05, 14.24, -6.17], ["Al", 6.1, 12.21, -6.17], ["Al", 6.07, 6.1, 4.06], ["Al", 4.07, 14.29, -2.02], ["Al", 4.09, 14.23, 2.05], ["Al", 6.1, 12.21, 2.05], ["Al", 6.08, 14.31, 0.01], ["Al", 4.09, 2.09, -2.05], ["Al", 6.1, 12.21, 6.12], ["Al", 6.1, 14.26, 4.08], ["Al", 4.11, 18.33, -2.09], ["Al", 6.11, 16.31, -2.03], ["Al", 6.12, 18.31, -4.11], ["Al", 4.1, 6.16, -6.1], ["Al", 6.09, 4.09, -6.13], ["Al", 6.11, 6.12, -8.18], ["Al", 8.15, 10.18, -10.23], ["Al", 10.19, 8.15, -10.27], ["Al", 10.18, 2.03, -0.02], ["Al", 8.14, 6.11, -2.05], ["Al", 10.18, 4.09, -2.02], ["Al", 10.18, 6.08, -4.07], ["Al", 8.14, 6.1, 2.04], ["Al", 10.18, 4.08, 2.03], ["Al", 10.18, 6.12, 0.0], ["Al", 8.13, 10.23, -6.13], ["Al", 10.19, 10.22, -8.2], ["Al", 8.14, 10.16, -2.05], ["Al", 10.18, 8.15, -2.03], ["Al", 10.16, 10.25, -4.07], ["Al", 8.13, 10.18, 2.04], ["Al", 10.15, 8.14, 2.05], ["Al", 10.12, 10.19, -0.02], ["Al", 8.11, 10.2, 6.12], ["Al", 10.11, 10.21, 4.07], ["Al", 10.2, 12.21, -6.16], ["Al", 10.23, 6.1, 4.05], ["Al", 8.13, 14.29, -1.99], ["Al", 10.12, 12.22, -2.01], ["Al", 8.1, 14.26, 2.0], ["Al", 10.13, 12.23, 2.0], ["Al", 10.15, 14.25, 0.01], ["Al", 8.12, 2.04, -2.01], ["Al", 10.15, 12.21, 6.14], ["Al", 8.12, 18.3, -2.1], ["Al", 10.15, 16.29, -2.09], ["Al", 10.14, 18.32, -4.08], ["Al", 8.13, 6.08, -6.11], ["Al", 10.18, 16.28, 2.03], ["Al", 12.2, 10.17, -10.26], ["Al", 14.25, 8.14, -10.21], ["Al", 14.24, 2.03, 0.01], ["Al", 12.21, 6.12, -2.04], ["Al", 14.24, 4.07, -2.07], ["Al", 14.23, 6.12, -4.08], ["Al", 12.21, 6.08, 2.04], ["Al", 14.24, 4.09, 2.0], ["Al", 14.25, 6.08, -0.04], ["Al", 12.21, 10.24, -6.1], ["Al", 14.22, 8.14, -6.1], ["Al", 12.2, 10.19, -2.04], ["Al", 14.2, 8.15, -2.04], ["Al", 14.19, 10.21, -4.1], ["Al", 14.24, 10.2, 0.0], ["Al", 14.27, 16.27, -6.14], ["Al", 12.22, 14.27, -6.19], ["Al", 14.24, 12.26, -6.09], ["Al", 14.25, 14.24, -8.16], ["Al", 14.2, 12.21, -2.04], ["Al", 14.24, 14.28, -4.12], ["Al", 12.23, 14.25, 2.02], ["Al", 14.27, 12.25, 2.01], ["Al", 14.26, 14.27, 0.03], ["Al", 12.22, 2.02, -2.03], ["Al", 14.28, 12.24, 6.12], ["Al", 14.24, 14.25, 4.06], ["Al", 12.22, 18.31, -2.06], ["Al", 14.25, 16.31, -2.02], ["Al", 12.24, 6.09, -6.11], ["Al", 14.25, 4.09, -6.14], ["Al", 14.24, 6.12, -8.18], ["Sc", 0.03, 12.18, 8.14], ["Sc", 0.03, 4.08, -4.12], ["Sc", 0.03, 4.08, -0.01], ["Sc", 16.27, 8.16, -8.17], ["Sc", 0.03, 8.23, -4.05], ["Sc", 0.06, 8.14, 0.03], ["Sc", 16.23, 8.18, 4.02], ["Sc", 16.24, 12.18, -8.18], ["Sc", 0.04, 12.18, -4.02], ["Sc", 0.02, 12.21, -0.06], ["Sc", 0.03, 12.2, 4.12], ["Sc", 16.25, 16.29, -4.06], ["Sc", 0.1, 16.3, 0.01], ["Sc", 4.04, 12.21, 8.13], ["Sc", 4.04, 4.12, -4.09], ["Sc", 4.04, 4.14, -0.04], ["Sc", 4.05, 8.15, -8.16], ["Sc", 4.04, 8.2, -4.11], ["Sc", 3.98, 8.05, 0.0], ["Sc", 4.03, 8.13, 4.05], ["Sc", 4.07, 12.18, -8.16], ["Sc", 4.13, 12.17, -4.09], ["Sc", 4.11, 12.21, -0.03], ["Sc", 4.04, 12.22, 4.13], ["Sc", 4.1, 16.25, -4.1], ["Sc", 3.98, 16.34, 0.05], ["Sc", 8.14, 20.36, -4.1], ["Sc", 8.18, 4.04, -4.09], ["Sc", 8.14, 4.07, 0.0], ["Sc", 8.24, 8.11, -8.15], ["Sc", 8.18, 8.15, -4.12], ["Sc", 8.13, 8.14, 0.0], ["Sc", 8.16, 8.11, 4.13], ["Sc", 8.15, 12.24, -8.18], ["Sc", 8.07, 12.34, -4.09], ["Sc", 8.09, 12.22, -0.03], ["Sc", 8.16, 12.26, 4.08], ["Sc", 8.19, 16.16, -4.21], ["Sc", 8.17, 16.32, -0.01], ["Sc", 12.25, 20.29, -4.14], ["Sc", 12.17, 4.04, -4.09], ["Sc", 12.21, 4.06, -0.01], ["Sc", 12.15, 8.15, -8.14], ["Sc", 12.16, 8.16, -4.11], ["Sc", 12.24, 8.19, 0.07], ["Sc", 12.31, 8.31, 4.01], ["Sc", 12.25, 12.19, -8.19], ["Sc", 12.17, 12.32, -4.04], ["Sc", 12.19, 12.23, 0.0], ["Sc", 12.22, 12.15, 4.07], ["Sc", 12.17, 16.3, -4.15], ["Sc", 12.19, 16.28, -0.04], ["Ge", 1.98, 6.06, 0.0], ["Ge", 16.22, 10.18, -2.0], ["Ge", 2.05, 10.21, -4.11], ["Ge", 2.02, 8.18, 2.1], ["Ge", 0.02, 14.25, -2.04], ["Ge", 2.04, 12.23, 6.13], ["Ge", 2.04, 4.04, -6.08], ["Ge", 2.04, 6.17, -8.24], ["Ge", 4.13, 6.12, -2.1], ["Ge", 4.12, 10.18, -6.19], ["Ge", 6.1, 12.17, -2.01], ["Ge", 6.06, 14.3, -4.08], ["Ge", 10.18, 8.22, -6.09], ["Ge", 10.21, 16.32, -6.22], ["Ge", 8.12, 14.21, -6.24], ["Ge", 10.17, 14.22, -4.05], ["Ge", 10.19, 14.24, 4.08], ["Ge", 10.18, 6.07, -8.25], ["Ge", 14.24, 10.17, -8.18], ["Ge", 12.11, 10.25, 1.98], ["Ge", 14.31, 8.06, 1.98], ["Ge", 12.16, 10.21, 6.1], ["Ge", 14.34, 10.25, 4.1], ["Ge", 12.25, 14.27, -2.0], ["Ge", 14.29, 18.33, -4.04]]}, "run_times": ["relaxations with the learned potential PET-MAD, and not DFT, 4 runs (208 atoms): 34 to 47 s each on 4 vCPUs (AMD EPYC).", "PBEsol relaxation, in VASP, 4 runs (208 atoms): 578 to 1,725 s each on 32 vCPUs (AMD EPYC, Intel Xeon).", "r²SCAN single point with optical matrix elements, in VASP, 6 runs (208 atoms): 1,644 to 3,103 s each on 32 vCPUs (AMD EPYC).", "PBEsol single point with optical matrix elements, in VASP, 6 runs (208 atoms): 1,026 to 2,054 s each on 32 vCPUs (AMD EPYC, Intel Xeon).", "LDA single point with optical matrix elements, in VASP, 6 runs (208 atoms): 1,032 to 1,569 s each on 32 vCPUs (AMD EPYC, Intel Xeon)."]}